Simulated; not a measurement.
{"formula": "ScPd14Cu", "space_group": "P4/mmm", "property": "plasma frequency and Fermi velocity", "method": {"name": "r²SCAN", "program": "The DFT code and BoltzTraP2 26.3.1", "known_error": "In our tests on 28 metals, its plasma frequencies missed the measured ones by 13% in the median and were mostly too high, most of all in the magnets Fe and FeSn, at 1.7 and 2.6 times the measured."}, "notes": ["BoltzTraP2 interpolated the bands from 10625 irreducible k-points. The sums over the Fermi surface are at 300 K, without spin–orbit coupling. The plasma frequency is Drude's, unscreened. All electrons are taken to have one mean free path λ, which isn't calculated. Correlations that make electrons heavier are left out."], "structure": {"cell": {"a": 5.519, "c": 7.839}, "sites": [["Sc", "1a", 0, 0, 0], ["Pd", "1b", 0, 0, 0.5], ["Pd", "1d", 0.5, 0.5, 0.5], ["Pd", "2e", 0, 0.5, 0.5], ["Pd", "2f", 0, 0.5, 0], ["Pd", "8r", 0.2515, 0.2515, 0.2461], ["Cu", "1c", 0.5, 0.5, 0]], "relaxed_in": "r²SCAN", "starting_structure": "a calculated one from the Alexandria database"}, "values": {"plasma_frequency_eV": 4.75, "rms_fermi_velocity_1e5_m_per_s": 3.37, "resistivity_times_mean_free_path_1e-16_ohm_m2": 8.96, "lowest_plasma_frequency_eV": 4.23, "highest_plasma_frequency_eV": 4.99, "resistivity_times_mean_free_path_along_best_axis_1e-16_ohm_m2": 8.39, "resistivity_times_mean_free_path_along_worst_axis_1e-16_ohm_m2": 10.4}, "ground_state": {"method": "r²SCAN", "program": "dft", "energy_above_hull_meV_per_atom": 14, "magnetic_order": "none"}, "notes_on_the_results": {"notes": ["The plasma frequency is 4.99 eV in the ab plane and 4.23 along c, with a root mean square of 4.75. On their own k-mesh, these sums have 1.13 states per eV and atom at the Fermi level.", "The resistivity times λ is 8.39 × 10⁻¹⁶ Ω m² in the ab plane and 10.4 along c, with a harmonic mean of 8.96."]}, "run_times": {"this_property": ["r²SCAN single point with band energies, 43 runs (16 atoms, 245 k-points): from 13 s (bands at 481 k-points) to 89 s (bands at 506 k-points) on 16 vCPUs, summing to 37 min.", "BoltzTraP2, band interpolation and Boltzmann transport, 5 runs (16 atoms, 19 bands): from 5 s (40 irreducible k-points) to 24 s (1,443 irreducible k-points) on 4 vCPUs (Intel Xeon), summing to 58 s.", "BoltzTraP2, band interpolation and Boltzmann transport, 2 runs (16 atoms, 19 bands): 84 s (3,888 irreducible k-points) and 12 min (10,625 irreducible k-points) on 32 vCPUs.", "Together these used 17 vCPU-hours."]}}